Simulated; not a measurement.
{"formula": "Pd8Al2B", "space_group": "C2/m", "property": "relaxed structure and formation energy", "method": {"name": "r²SCAN", "program": "dft", "known_error": "On alloys and other crystals with few anions or none in our tests, it missed measured formation enthalpies by 0.05 eV per atom and volumes by 1.5% on average. Its competing phases and elements may have used any of our builds. Put on one zero, their energies agreed within 0.13 meV per atom in nine of ten, but about one magnetic run in fifty ended in another state."}, "notes": ["A learned potential took the relaxation's first steps, and DFT finished it. No distortion of lower symmetry was looked for, except any that an order of spins or orbitals brings, so the crystal may be unstable against one.", "The hull is built from a list of measured and predicted phases of these elements, in the same method. Most of those were relaxed by a learned potential and then loosely by DFT, which in a few left the potential's cell as it was.", "In our tests the cohesive energies of 22 transition metals missed by 0.4 eV per atom on average, and a compound carries its elements' errors in proportion.", "The states at the Fermi level are averaged over about 0.1 eV.", "A label such as Pd1 counts that element's sites, in the structure's order.", "The formation energy is relative to fcc Pd (ferromagnetic in r²SCAN, unlike the real metal; the moments lower that metal by about 10 meV per Pd atom), fcc Al and α-rhombohedral B.", "Our list of phases has no other structure of this formula, so none was compared."], "structure": {"cell": {"a": 14.216, "b": 4.308, "c": 5.421, "beta": 111.31}, "sites": [["Pd", "4i", 0.0969, 0, 0.3995], ["Pd", "4i", 0.1421, 0, 0.9397], ["Pd", "4i", 0.2946, 0, 0.7203], ["Pd", "4i", 0.4837, 0, 0.2296], ["Al", "4i", 0.3212, 0, 0.2934], ["B", "2a", 0, 0, 0]], "relaxed_in": "r²SCAN", "before_relaxation": {"source": "a calculated one from the Alexandria database", "space_group": "C2/m", "cell": {"a": 14.129, "b": 4.388, "c": 5.506, "beta": 111.46}, "sites": [["Pd", "4i", 0.0985, 0, 0.3973], ["Pd", "4i", 0.1419, 0, 0.934], ["Pd", "4i", 0.299, 0, 0.7315], ["Pd", "4i", 0.4839, 0, 0.2301], ["Al", "4i", 0.3199, 0, 0.3004], ["B", "2a", 0, 0, 0]]}}, "values": {"formation_energy_eV_per_atom": -0.478, "energy_above_hull_meV_per_atom": 86, "cohesive_energy_eV_per_atom": 4.68, "band_gap_eV": 0.0, "states_at_fermi_level_per_eV_per_atom": 0.36, "unenhanced_sommerfeld_coefficient_mJ_per_K2_per_mol_of_atoms": 0.85, "density_g_per_cm3": 9.84, "volume_Å3_per_atom": 14.06, "magnetic_order": "none", "dimensions_of_bonding": 3, "is_polar": false, "nearest_neighbours_Å": {"Pd–B": 2.1, "Pd–Al": 2.46}, "neighbours": {"Pd1": "1 B at 2.10 Å, 7 Pd at 2.65 to 2.86 Å and 2 Al at 2.71 Å", "Pd2": "1 B at 2.16 Å, 3 Al (1 at 2.57 and 2 at 2.64 Å) and 7 Pd at 2.74 to 2.83 Å", "Pd3": "4 Al (1 at 2.48, 2 at 2.70 and 1 at 2.99 Å) and 10 Pd at 2.71 to 3.12 Å", "Pd4": "2 Al at 2.46 and 3.03 Å, 2 B at 2.54 Å and 8 Pd at 2.65 to 3.08 Å", "Al": "11 Pd at 2.46 to 3.03 Å", "B": "8 Pd (2 at 2.10, 2 at 2.16 and 4 at 2.54 Å) [distorted BPd₈ cube]"}, "shortest_distances_of_other_pairs_Å": {"Al–Al": 3.77}, "lowest_mixture_of_other_formulas": [{"formula": "Pd2Al", "space_group": "Pnma", "share_of_atoms": 0.545, "formation_energy_eV_per_atom": -0.828, "structure_is_from": "the Materials Project"}, {"formula": "Pd4B", "space_group": "C2/c", "share_of_atoms": 0.455, "formation_energy_eV_per_atom": -0.246, "structure_is_from": "Alexandria"}], "energy_above_that_mixture_meV_per_atom": 86}, "notes_on_the_results": {"notes": ["No lower state came from starting with parallel spins."]}, "run_times": {"relaxation_and_ground_state": ["The learned potential PET-MAD, first guess at the structure, which DFT may not use (11 atoms): 12 s on 4 vCPUs (AMD EPYC).", "r²SCAN single point, 2 runs (11 atoms): 18 s (200 k-points, light settings) and 19 s (60 k-points, spin-polarised) on 4 vCPUs (Intel Xeon).", "r²SCAN single point, 3 runs (11 atoms): from 6 s to 12 s (both of those: 200 k-points, spin-polarised, light settings) on 16 vCPUs, summing to 27 s.", "r²SCAN relaxation (11 atoms, 243 k-points, 11 steps): 17 s on 16 vCPUs (AMD EPYC).", "r²SCAN single point with band energies (11 atoms, 336 k-points, bands at 433 k-points): 16 s on 16 vCPUs (AMD EPYC).", "Together these used 19 vCPU-minutes."]}}